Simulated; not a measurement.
{"formula": "Sr4Y2Cu4Fe2O15", "space_group": "Fmmm", "property": "phonon spectrum", "method": {"name": "harmonic phonons by finite displacements in r²SCAN+U", "program": "Our DFT code for the forces and phonopy 4.13 for the dynamical matrices, with our own scripts for the force constants, their interpolation and the sums", "known_error": "In our tests of r²SCAN, 11 of 136 crystals with a measured structure had an imaginary mode, and in 7 crystals whose lowest mode was at 20i to 73i cm⁻¹, VASP's lay within 9 cm⁻¹ of it. Those tests had phonopy's usual interpolation, and not this one, which hasn't been tested against measurement. It's least sure for the softest sound waves, which it can make too stiff or too soft, above all in layers, chains or molecules."}, "notes": ["The force constants are from frozen waves at 5 distinct wavevectors, on a superlattice that is at least 10 Å across.", "The electrons are smeared by 0.15 eV, which weakens any anomaly that comes from the Fermi surface.", "The zone's boundary is listed only where a wave doubles the cell.", "r²SCAN can invent an imaginary mode in a magnetic metal: in our test it gave a stable ferromagnet (hcp Co) a large one, in two programs.", "The k-points can move a metal's low modes far: in our tests a denser mesh raised one by half in one metal, and made a large imaginary one real in another.", "A negative frequency is an imaginary one.", "Wavevectors q are in the reciprocal axes of the conventional cell.", "The remaining notes are on the crystal's structure and ground state.", "r²SCAN binds monovalent Cu in oxides too weakly against divalent Cu and the metal, by about 0.1 eV for each Cu atom in our test against measurement. So it makes Cu₂O unstable against CuO and Cu, though the real one is stable.", "r²SCAN+U can choose the wrong magnetic order, or give one to a crystal that really has none."], "caution": "Some of these results are doubtful; see the notes after them.", "structure": {"cell": {"a": 7.649, "b": 7.688, "c": 22.332}, "sites": [["Sr", "16m", 0, 0.2416, 0.0916], ["Y", "8c", 0, 0.25, 0.25], ["Cu", "16n", 0.2475, 0, 0.3239], ["Fe", "8g", 0.2423, 0, 0], ["O", "4a", 0, 0, 0], ["O", "8e", 0.25, 0.25, 0], ["O", "8i", 0, 0, 0.1801], ["O", "8i", 0, 0, 0.3089], ["O", "16j", 0.25, 0.25, 0.1855], ["O", "16n", 0.2161, 0, 0.4192]], "relaxed_in": "r²SCAN+U (U = 2.5 eV on Fe)", "starting_structure": "a calculated one from the Materials Project"}, "values": {"has_imaginary_modes": true, "most_imaginary_frequency_cm-1": -97, "most_imaginary_at": "Γ", "highest_frequency_cm-1": 762, "optical_frequencies_at_gamma_cm-1": [-97, 24, 32, 56, 77, 87, 90, 94, 109, 110, 116, 121, 125, 129, 130, 133, 135, 142, 143, 143, 146, 150, 155, 158, 162, 165, 168, 169, 178, 178, 194, 195, 196, 205, 210, 218, 258, 279, 281, 286, 286, 287, 298, 301, 302, 304, 312, 314, 321, 328, 333, 337, 339, 345, 366, 368, 371, 375, 377, 396, 398, 414, 433, 437, 444, 461, 512, 514, 548, 559, 582, 586, 592, 592, 598, 628, 641, 754], "frequencies_at_zone_boundary_cm-1": {"q = (0, 0, 1)": [-97, -36, 21, 39, 41, 42, 54, 79, 84, 84, 90, 92, 119, 120, 122, 125, 125, 133, 134, 137, 141, 142, 145, 149, 154, 158, 160, 160, 161, 168, 169, 177, 182, 194, 195, 196, 202, 227, 234, 236, 266, 279, 286, 286, 292, 301, 304, 305, 310, 314, 314, 314, 329, 332, 336, 339, 345, 366, 367, 373, 374, 377, 396, 413, 413, 432, 437, 444, 463, 512, 517, 548, 551, 586, 589, 591, 595, 598, 626, 640, 754], "q = (0, 1, 0)": [-38, 60, 80, 87, 90, 97, 98, 100, 104, 118, 118, 120, 120, 121, 123, 125, 131, 132, 133, 147, 150, 154, 155, 163, 171, 180, 187, 190, 192, 192, 195, 196, 206, 225, 227, 228, 243, 258, 264, 264, 268, 271, 273, 278, 288, 290, 305, 309, 314, 320, 323, 327, 328, 337, 342, 347, 347, 350, 356, 376, 379, 386, 415, 442, 446, 448, 465, 465, 476, 493, 503, 522, 526, 530, 568, 575, 577, 585, 621, 624, 750], "q = (1/2, 1/2, 1/2)": [-30, 32, 72, 77, 87, 88, 94, 96, 101, 106, 108, 111, 115, 120, 121, 125, 134, 134, 136, 142, 145, 154, 166, 166, 173, 176, 181, 182, 186, 187, 192, 202, 211, 217, 223, 226, 228, 237, 238, 241, 247, 250, 258, 271, 276, 292, 292, 296, 304, 312, 313, 321, 327, 336, 346, 350, 353, 366, 374, 392, 405, 405, 417, 421, 471, 472, 483, 492, 494, 495, 501, 502, 503, 508, 590, 592, 611, 617, 634, 638, 762], "q = (1, 0, 0)": [38, 60, 80, 86, 91, 95, 96, 107, 108, 108, 111, 113, 114, 121, 123, 126, 130, 131, 137, 145, 150, 155, 161, 165, 177, 185, 186, 190, 191, 191, 196, 196, 211, 215, 223, 228, 234, 255, 265, 268, 269, 272, 273, 277, 283, 292, 309, 314, 320, 322, 323, 325, 331, 336, 341, 344, 350, 352, 352, 371, 377, 391, 412, 442, 446, 448, 465, 466, 475, 498, 499, 522, 526, 530, 567, 575, 577, 585, 621, 623, 751]}, "dispersion_cm-1": {"(ζ, 0, 0)": {"ζ = 0": [-98, 0, 0, 0, 24, 32, 56, 77, 87, 90, 94, 109, 110, 116, 121, 125, 129, 130, 133, 135, 142, 143, 143, 146, 150, 155, 158, 162, 165, 168, 169, 178, 178, 194, 195, 196, 205, 210, 218, 258, 279, 281, 286, 286, 287, 298, 301, 302, 304, 312, 314, 321, 328, 333, 337, 339, 345, 366, 368, 371, 375, 377, 396, 398, 414, 433, 437, 444, 461, 512, 514, 548, 559, 582, 586, 591, 592, 598, 628, 641, 754], "ζ = 1/2*": [26, 33, 39, 63, 85, 94, 95, 100, 103, 109, 112, 113, 118, 121, 121, 125, 128, 141, 142, 147, 147, 152, 153, 156, 162, 164, 167, 171, 176, 176, 195, 199, 204, 207, 222, 222, 222, 232, 238, 246, 252, 258, 275, 286, 288, 303, 304, 312, 315, 319, 321, 330, 332, 334, 338, 342, 345, 363, 364, 367, 381, 387, 410, 414, 429, 439, 451, 461, 483, 497, 505, 553, 556, 565, 579, 581, 587, 598, 629, 636, 756], "ζ = 1": [38, 60, 80, 86, 91, 95, 96, 107, 108, 108, 111, 113, 114, 121, 123, 126, 130, 131, 137, 145, 150, 155, 161, 165, 177, 185, 186, 190, 191, 191, 196, 196, 211, 215, 223, 228, 234, 255, 265, 268, 269, 272, 273, 277, 283, 292, 309, 314, 320, 322, 323, 325, 331, 336, 341, 344, 350, 352, 352, 371, 377, 391, 412, 442, 446, 448, 465, 466, 475, 498, 499, 522, 526, 530, 567, 575, 577, 585, 621, 623, 751]}, "(0, ζ, 0)": {"ζ = 0": [-98, 0, 0, 0, 24, 32, 56, 77, 87, 90, 94, 109, 110, 116, 121, 125, 129, 130, 133, 135, 142, 143, 143, 146, 150, 155, 158, 162, 165, 168, 169, 178, 178, 194, 195, 196, 205, 210, 218, 258, 279, 281, 286, 286, 287, 298, 301, 302, 304, 312, 314, 321, 328, 333, 337, 339, 345, 366, 368, 371, 375, 377, 396, 398, 414, 433, 437, 444, 461, 512, 514, 548, 559, 582, 586, 591, 592, 598, 628, 641, 754], "ζ = 1/2*": [64, 69, 70, 77, 83, 97, 105, 105, 106, 108, 110, 117, 119, 123, 128, 129, 131, 137, 139, 139, 147, 153, 153, 156, 162, 162, 167, 171, 178, 183, 191, 192, 202, 207, 208, 214, 228, 234, 244, 244, 248, 258, 266, 269, 284, 288, 300, 307, 309, 321, 325, 329, 330, 334, 349, 356, 358, 360, 379, 388, 392, 393, 417, 418, 436, 446, 463, 464, 479, 492, 493, 503, 547, 561, 578, 585, 591, 597, 631, 633, 757], "ζ = 1": [-38, 60, 80, 87, 90, 97, 98, 100, 104, 118, 118, 120, 120, 121, 123, 125, 131, 132, 133, 147, 150, 154, 155, 163, 171, 180, 187, 190, 192, 192, 195, 196, 206, 225, 227, 228, 243, 258, 264, 264, 268, 271, 273, 278, 288, 290, 305, 309, 314, 320, 323, 327, 328, 337, 342, 347, 347, 350, 356, 376, 379, 386, 415, 442, 446, 448, 465, 465, 476, 493, 503, 522, 526, 530, 568, 575, 577, 585, 621, 624, 750]}, "(0, 0, ζ)": {"ζ = 0": [-98, 0, 0, 0, 24, 32, 56, 77, 87, 90, 94, 109, 110, 116, 121, 125, 129, 130, 133, 135, 142, 143, 143, 146, 150, 155, 158, 162, 165, 168, 169, 178, 178, 194, 195, 196, 205, 210, 218, 258, 279, 281, 286, 286, 287, 298, 301, 302, 304, 312, 314, 321, 328, 333, 337, 339, 345, 366, 368, 371, 375, 377, 396, 398, 414, 433, 437, 444, 461, 512, 514, 548, 559, 582, 586, 591, 592, 598, 628, 641, 754], "ζ = 1/2*": [-97, -14, 20, 21, 26, 44, 53, 71, 78, 92, 93, 112, 114, 117, 119, 124, 126, 132, 133, 140, 140, 140, 146, 148, 150, 157, 158, 161, 164, 168, 173, 174, 181, 194, 194, 196, 203, 217, 226, 247, 277, 279, 286, 286, 288, 301, 301, 303, 308, 313, 314, 318, 329, 333, 336, 339, 345, 366, 367, 372, 374, 377, 396, 406, 413, 433, 437, 444, 462, 512, 516, 548, 554, 586, 586, 591, 593, 598, 627, 640, 754], "ζ = 1": [-97, -36, 21, 39, 41, 42, 54, 79, 84, 84, 90, 92, 119, 120, 122, 125, 125, 133, 134, 137, 141, 142, 145, 149, 154, 158, 160, 160, 161, 168, 169, 177, 182, 194, 195, 196, 202, 227, 234, 236, 266, 279, 286, 286, 292, 301, 304, 305, 310, 314, 314, 314, 329, 332, 336, 339, 345, 366, 367, 373, 374, 377, 396, 413, 413, 432, 437, 444, 463, 512, 517, 548, 551, 586, 589, 591, 595, 598, 626, 640, 754]}}, "density_of_states": {"bin_width_cm-1": 40, "percent_of_modes": [1, 4, 11, 13, 10, 8, 7, 8, 9, 5, 4, 4, 4, 2, 4, 4, 0, 0, 1, 0], "percent_imaginary": 0.7}, "mean_frequency_cm-1": null, "zero_point_energy_meV_per_atom": null, "vibrational_entropy_J_per_K_mol_atoms": null, "isochoric_heat_capacity_J_per_K_mol_atoms": null}, "ground_state": {"method": "r²SCAN+U", "program": "our DFT code", "energy_above_hull_meV_per_atom": 43, "magnetic_order": "antiferromagnetic"}, "notes_on_the_results": {"notes": ["For the interpolation, each force constant is shared among its pair's periodic images, with weights that fall as the seventh power of their distance, and the shares are then adjusted to meet Born and Huang's conditions of rotational invariance and zero stress. That leaves the modes at the superlattice's own wavevectors as they were calculated.", "The imaginary modes weren't calculated again with more k-points, although too few can make one where the bands are steep.", "There are imaginary modes at 4 of the 5 wavevectors that were calculated. The lowest calculated mode is 97i cm⁻¹ at Γ. It has 94% of its kinetic energy on O. O moves furthest. So the crystal, as calculated, would distort at 0 K, unless zero-point motion prevents it. Heat can make such a structure stable, which harmonic phonons can't show.", "The sums over the modes don't count as values, since they need every mode to be real. With every imaginary mode, which is 0.7% of all, taken as a real one of the same size, the sums over the zone give a mean frequency of 285 cm⁻¹, a zero-point energy of 53.1 meV per atom, and at 298 K an entropy of 24.2 and a heat capacity of 20.8 J/(K·mol of atoms). The lowest gap in the spectrum runs from 641 to 750 cm⁻¹.", "It's calculated as a metal, without LO–TO splitting, so if the real crystal has a gap, the top of each band of modes may be too low.", "The forces are those of its calculated antiferromagnetic order at 0 K.", "The dispersion's lines are in the reciprocal axes of the conventional cell, and run from Γ up to the wave that doubles the primitive cell. A point with * is interpolated, which is least sure for the lowest branches, and can make a real mode imaginary, or an imaginary one real.", "The remaining notes are on the crystal's structure and ground state.", "The crystal comes out as a metal with its U, which suits insulators: a U favours moments, and an order of charges or orbitals that would open a gap can be missed."]}, "run_times": {"this_property": ["Our DFT code, r²SCAN+U single point, 113 runs (spin-polarised): from 1.9 min (27 atoms, 192 k-points) to 10 min (54 atoms, 96 k-points) on 16 vCPUs (Intel Xeon), summing to 11 h.", "phonopy, phonon spectrum and thermal properties from given force constants (27 atoms): 3 s on 4 vCPUs (AMD EPYC).", "phonopy, phonon spectrum and thermal properties from given force constants (27 atoms): 14 s on 1 vCPU (Intel Xeon).", "phonopy, phonon density of states from given force constants (27 atoms): 3 s on 1 vCPU (Intel Xeon).", "phonopy, phonon dispersion from given force constants (27 atoms): 1 s on 1 vCPU (Intel Xeon).", "Together these used 172 vCPU-hours."]}}